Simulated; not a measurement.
{"formula": "C8H15ClFNO4", "space_group": "P-1", "property": "effective masses", "method": {"name": "r²SCAN+rVV10 without spin–orbit coupling or phonons, as the bare bands' conductivity masses, averaged over each edge's carriers at 300 K", "program": "The DFT code and BoltzTraP2 26.3.1"}, "notes": ["A carrier's mass is the harmonic mean over directions.", "The distance to the next band is the least at one k-point, among the states within 0.1 eV of the edge.", "A density-of-states mass gives the effective density of states at 300 K, and can lie under the conductivity mass where a band isn't parabolic.", "Values are capped at 50 mₑ. A heavier mass is only rough, and the interpolation's noise can make it far too light.", "Coordinates of k are in the reciprocal axes of the conventional cell.", "The remaining notes are on the crystal's structure and ground state.", "In a crystal of molecules, the gap in r²SCAN+rVV10 was typically 35 to 45% narrower than by G₀W₀ in our tests."], "values": {"electron_mass_mₑ": 16, "electron_masses_by_direction_mₑ": {"along b": 5.7, "at 4° from a": "over 50", "normal to the ab plane": "over 50"}, "electron_density_of_states_mass_mₑ": 11, "effective_density_of_conduction_states_at_300_K_per_cm3": 8.6e+20, "conduction_bottom_at": "zone-boundary point k = (0.5, 0, 0)", "distance_to_the_next_conduction_band_eV": 0.15, "hole_mass_mₑ": 19, "hole_masses_by_direction_mₑ": {"at 10° from [110]": 10, "at 24° from [1−11]": 31, "at 18° from [1−1−1]": 43}, "hole_density_of_states_mass_mₑ": 14, "effective_density_of_valence_states_at_300_K_per_cm3": 1.4e+21, "valence_top_at": "zone-boundary point k = (0, 0, 0.5)", "distance_to_the_next_valence_band_eV": 0.0}, "structure": {"cell": {"a": 5.824, "b": 6.443, "c": 14.843, "alpha": 98.56, "beta": 96.29, "gamma": 93.56}, "sites": [["C", "2i", 0.0083, 0.162, 0.2022], ["C", "2i", 0.0151, 0.648, 0.8483], ["C", "2i", 0.0733, 0.724, 0.952], ["C", "2i", 0.1461, 0.4726, 0.7017], ["C", "2i", 0.194, 0.5132, 0.806], ["C", "2i", 0.2346, 0.0143, 0.3118], ["C", "2i", 0.3214, 0.3367, 0.6595], ["C", "2i", 0.3786, 0.8576, 0.0676], ["H", "2i", 0.0287, 0.602, 0.321], ["H", "2i", 0.0957, 0.0204, 0.3556], ["H", "2i", 0.1205, 0.2402, 0.5323], ["H", "2i", 0.1563, 0.6222, 0.6751], ["H", "2i", 0.1886, 0.3665, 0.8347], ["H", "2i", 0.226, 0.8593, 0.27], ["H", "2i", 0.2784, 0.4669, 0.5393], ["H", "2i", 0.3084, 0.1785, 0.6772], ["H", "2i", 0.2947, 0.7688, 0.1133], ["H", "2i", 0.3397, 1.022, 0.0786], ["H", "2i", 0.3649, 0.5958, 0.8275], ["H", "2i", 0.4105, 0.2407, 0.5276], ["H", "2i", 0.4024, 0.0532, 0.3526], ["H", "2i", 0.4356, 0.1534, 0.925], ["H", "2i", 0.4977, 0.4081, 0.6812], ["O", "2i", 0.0724, 0.2579, -0.004], ["O", "2i", 0.1482, 0.9714, 0.8002], ["O", "2i", 0.2123, 0.1733, 0.2531], ["O", "2i", 0.2985, 0.7678, 0.9734], ["N", "2i", 0.2807, 0.3176, 0.5577], ["Cl", "2i", 0.2489, 0.7937, 0.5175], ["F", "2i", 0.1974, 0.4695, 0.1643]], "relaxed_in": "r²SCAN+rVV10", "starting_structure": "a measured one from the Crystallography Open Database"}, "ground_state": {"method": "r²SCAN+rVV10", "program": "dft", "energy_above_hull_meV_per_atom": 192, "magnetic_order": "none"}, "notes_on_the_results": {"notes": ["Electrons, whose edge lies at the zone-boundary point k = (0.5, 0, 0): 5.73 mₑ along b, 130 at 4° from a and 1500 normal to the ab plane, with a harmonic mean of 16.4. Their density-of-states mass, with all bands and valleys, is 10.5 mₑ. At the edge's own wavevector, the next band lies 0.17 eV higher. Among the states within 0.1 eV of the edge, that vertical distance falls to about 0.15 eV.", "The remaining notes are on the crystal's structure and ground state.", "Its volume ends 5% smaller than in the measured structure from which it began. The calculation leaves out thermal and zero-point expansion."], "on_the_method": {"known_error": "We have no test on crystals of molecules or on bands as narrow as its electrons' and holes', whose masses depend strongly on the functional, and whose real carriers often hop as small polarons."}}, "run_times": {"this_property": ["r²SCAN+rVV10 single point with band energies, 4 runs (60 atoms, 24 k-points): from 25 s (bands at 62 k-points) to 56 s (bands at 308 k-points) on 16 vCPUs, summing to 2.5 min.", "BoltzTraP2, band interpolation and Boltzmann transport (60 atoms, 12 bands, 330 irreducible k-points): 4 s on 4 vCPUs (AMD EPYC).", "Together these used 41 vCPU-minutes."]}}